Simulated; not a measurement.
{"series": "Reduction of Cr(VI) with 1 × fluoride, at a net charge of q, to Cr(III), with a proton for each electron", "what_changes": "the net charge q, by protons", "about": "These values are gathered from the members' own records, and the series may have further members that aren't given here. A pair of members is compared in the methods that have both. The methods disagree on it if two put it in opposite orders, each by more than any stated margin, and it's otherwise too close to tell if one is within that margin. Signs are counted likewise. A percentage is null where the mean size is within the margin. Agreement between methods doesn't show that they're right.", "quantities": [{"quantity": "standard potential against the hydrogen electrode, in V, with no outer waters", "methods_and_checks": ["Single points in def2-TZVPD and SMD water, with any CCSD(T) in a local approximation (DLPNO) and near its basis limit, on B3LYP-D4's structures and vibrations of the lowest forms that a learned potential proposed, at 25 °C. Each species' form was chosen by ωB97M-V, allowing for outer waters, and so needn't be its lowest without them, or in another method. Against 76 potentials that were measured, or follow from measured constants, ωB97M-V's values with no outer waters were 0.47 V off on average (83% of their mean size), with a mean error of +0.43. The other methods' average misses were: PBE0-D3(BJ) 0.36, r²SCAN-D4 0.27, LC-ωPBE-D3(BJ) 0.44, CCSD(T) 0.29 (on 12). Between like-charged cases that differ only in the ion or the ligand, the 104 changes were off by 29% of their measured mean size, and 99% of the 83 of 0.2 V or more had the right sign. Within one oxidation state, the 46 changes were off by 18% of their measured mean size, and 100% of the 35 of 0.2 V or more had the right sign. The check of ωB97M-V, whose marks were 0.3 V, 50% and 85%, was missed."], "members": [{"member": "q = 0", "note": "[CrO₂F(OH)] + 2 H₂O + 3 H⁺ + 3 e⁻ ⇌ [CrF(OH)₂(H₂O)₃].", "ωB97M-V": 1.5, "PBE0-D3(BJ)": 1.32, "r²SCAN-D4": 0.81, "LC-ωPBE-D3(BJ)": 1.39}, {"member": "q = −1", "note": "[CrO₃F]⁻ + 2 H₂O + 3 H⁺ + 3 e⁻ ⇌ [CrF(OH)₃(H₂O)₂]⁻.", "ωB97M-V": 1.15, "PBE0-D3(BJ)": 0.96, "r²SCAN-D4": 0.45, "LC-ωPBE-D3(BJ)": 1.04}], "agreement": {"margin": 0.05, "all methods": {"on_each_member's_sign": {"agree": 2, "disagree": 0}, "on_each_pair's_order": {"agree": 1, "disagree": 0}}, "PBE0-D3(BJ) against ωB97M-V": {"on_each_member's_sign": {"agree": 2, "disagree": 0}, "on_each_pair's_order": {"agree": 1, "disagree": 0}, "mean_difference": -0.185, "mean_absolute_difference_as_percent_of_the_mean_size": 14.0, "mean_absolute_difference_in_changes_between_members_as_percent_of_their_mean_size": 2.9}, "r²SCAN-D4 against ωB97M-V": {"on_each_member's_sign": {"agree": 2, "disagree": 0}, "on_each_pair's_order": {"agree": 1, "disagree": 0}, "mean_difference": -0.695, "mean_absolute_difference_as_percent_of_the_mean_size": 52.5, "mean_absolute_difference_in_changes_between_members_as_percent_of_their_mean_size": 2.9}, "LC-ωPBE-D3(BJ) against ωB97M-V": {"on_each_member's_sign": {"agree": 2, "disagree": 0}, "on_each_pair's_order": {"agree": 1, "disagree": 0}, "mean_difference": -0.11, "mean_absolute_difference_as_percent_of_the_mean_size": 8.3, "mean_absolute_difference_in_changes_between_members_as_percent_of_their_mean_size": 0.0}}}]}